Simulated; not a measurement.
{"formula": "Nb5VW4", "space_group": "P4/mmm", "property": "Bader charges", "method": {"name": "r²SCAN, with Bader's analysis of the density", "program": "our DFT code", "known_error": "In our tests on over 100 crystals, our DFT code's and VASP's mean charges of an element differed by 0.01 e in the median, and by about 0.3 e at most, in perchlorates, where our DFT code's match a calculation with all the electrons."}, "notes": ["Sites are numbered by element in the order of the structure's list, and are given only where an element's atoms differ by 0.05 e or more.", "A Bader charge is not an oxidation state: in a salt it's usually smaller, and in an alloy it also counts how the atoms share the space.", "Our own script averages the atoms' charges, and gives any maximum of the density on a bond between two like atoms of a non-metal or metalloid to those atoms.", "Electrons between the atoms, as in an electride, count as an atom's unless the density has a maximum there.", "The values leave out spin–orbit coupling.", "The remaining notes are on the crystal's structure and ground state.", "r²SCAN can give a metal moments that are too large, or that the real one lacks, and can choose the wrong order."], "values": {"mean_charges_e": {"Nb": 0.55, "V": 0.17, "W": -0.73}, "charges_of_unlike_sites_e": {"Nb1": 0.69, "Nb2": 0.69, "Nb3": 0.34, "W1": -0.69, "W2": -0.77}, "mean_basin_volumes_Å3": {"Nb": 15.1, "V": 13.9, "W": 19.5}}, "structure": {"cell": {"a": 3.227, "c": 16.065}, "sites": [["Nb", "1a", 0, 0, 0], ["Nb", "2g", 0, 0, 0.201], ["Nb", "2g", 0, 0, 0.4005], ["V", "1d", 0.5, 0.5, 0.5], ["W", "2h", 0.5, 0.5, 0.1005], ["W", "2h", 0.5, 0.5, 0.3023]], "relaxed_in": "r²SCAN", "starting_structure": "a calculated one from the Alexandria database"}, "ground_state": {"method": "r²SCAN", "program": "our DFT code", "energy_above_hull_meV_per_atom": 46, "magnetic_order": "antiferromagnetic"}, "run_times": {"this_property": ["Our DFT code, r²SCAN single point with Bader charges (20 atoms, 256 k-points, spin-polarised): 29 s on 16 vCPUs (AMD EPYC)."]}}